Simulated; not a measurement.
{"formula": "Ag2HgSnSe4", "space_group": "Pmn2_1", "property": "point defect", "of": {"defect": "Ag on Hg's site"}, "method": {"name": "HSE06 supercell at one k-point, with the atoms relaxed from where r²SCAN+rVV10 left them after a search in PBEsol, and corrected for its size, with r²SCAN+rVV10's changes of energy in a larger supercell of 96 atoms", "program": "VASP 6.6.1, with our DFT code for the band gap and the permittivities, our DFT code for the step to the valence-band top and the gap's change on relaxing, and pydefect 0.10.1 for the correction", "known_error": "This sort of defect wasn't checked systematically, but donors' levels deeper than 0.1 eV were 0.3 eV from measured ones on average, and anion vacancies' 0.5 eV; those tests had no larger supercell, no relaxation in the hybrid and no host whose gap r²SCAN closes. Any check of this hybrid's levels against measurement, here or in the notes, used r²SCAN's step from the supercell's highest filled level to the valence-band top. None was repeated with the hybrid's own step, which is used here. That step is calculated in our DFT code, and is taken to be the same in VASP."}, "notes": ["Charges from +1 to −3 were calculated, in a supercell of 48 atoms whose images lie 10.3 Å apart. There, at one mean-value k-point, away from Γ, VASP relaxed 22 defect structures with PBEsol, and then, with r²SCAN+rVV10, the best at each charge that the defect held. A relaxation stops, often at its first step in the second functional, once it is predicted to gain under 4 meV more in the first or 8 meV in the second, and that gain is counted. One that runs out of steps may have up to 50 meV left. The size correction (after Kumagai and Oba) uses a static permittivity taken as 12.4 to 16.6 by axis. In our DFT code's perturbation theory with r²SCAN a polar vibration is too near zero in frequency to fix the permittivity, and that vibration is taken as real and very soft. That functional gives this crystal next to no gap, so the permittivity is a rough one, from a coarse k-mesh that avoids the points of high symmetry.", "Where Ag has a partly filled d or f shell, its levels are less sure, since its starting structures and spins come from semilocal functionals, and a hybrid too can misplace such a shell.", "Only the nearest neighbours are listed, so longer bonds may be left out.", "The remaining notes are on the crystal's structure and ground state.", "r²SCAN+rVV10 puts Cu's and Ag's filled d levels too high, so such a compound's gap is typically 0.6 to 1.1 eV too narrow, and can close."], "caution": "Some of these results are doubtful; see the notes after them.", "structure": {"cell": {"a": 8.386, "b": 7.45, "c": 7.073}, "sites": [["Ag", "4b", 0.2438, 0.1794, 0], ["Hg", "2a", 0, 0.3518, 0.4695], ["Sn", "2a", 0, 0.6678, 0.9791], ["Se", "2a", 0, 0.3489, 0.8529], ["Se", "2a", 0, 0.6828, 0.3408], ["Se", "4b", 0.2554, 0.1562, 0.3665]], "relaxed_in": "r²SCAN+rVV10", "starting_structure": "a measured one from the Crystallography Open Database"}, "values": {"host_band_gap_eV": 0.49, "stable_charges": [0, -1], "transition_levels": [{"charges": "0/-1", "above_valence_band_eV": null, "below_conduction_band_eV": null}]}, "ground_state": {"method": "r²SCAN+rVV10", "program": "our DFT code", "energy_above_hull_meV_per_atom": 14, "magnetic_order": "none"}, "notes_on_the_results": {"notes": ["VASP then relaxed the perfect cell and three of the defect's structures in HSE06, on the same lattice but without dispersion forces. The perfect cell's atoms moved by up to 0.05 Å, which gained 0.09 eV, and the defect's structures were given the same moves beforehand. The valence-band top is the perfect cell's highest level, moved by HSE06's own step from its k-point to the true top. The gap of 0.49 eV is HSE06's by our DFT code on r²SCAN's structure, plus the 0.06 eV by which relaxing widened it in the crystal's own cell. Spin–orbit coupling is left out, and may narrow that gap by up to a few tenths of an eV. The step from the perfect cell's highest filled level to the valence-band top is 0.33 eV, by two HSE06 runs in our DFT code: the relaxed perfect supercell at its one k-point, and the crystal's own cell on a k-mesh, with its atoms given that part of the supercell's moves which keeps the crystal's symmetry. Having only one k-point shifts that level, usually downwards through the exact exchange, and counting the step from it cancels that error.", "A carrier is widely spread in the hybrid. In so small a cell its exchange with itself and the size correction then make its level too deep, so that isn't settled. In our tests such acceptors came out 0.15 to 0.35 eV deeper than measured.", "With r²SCAN+rVV10, VASP also relaxed the states that are stable or nearly so in a larger supercell, of 96 atoms whose images lie 13.3 Å apart, and corrected them likewise. That changed their energies by −0.13 eV at 0 and 0.00 eV at −1. HSE06 wasn't run in that cell, and its energies at those charges are given the same changes.", "As the Fermi level rises through the gap, the defect's charge goes from 0 to −1. (0/−1) isn't settled, and came out 0.14 eV above the valence-band top and 0.35 eV below the conduction-band bottom. No positive state was found to be stable in the gap (though the crossing (+1/0) lies only 0.33 eV inside the valence band).", "Counting from the valence-band top, the study from r²SCAN+rVV10's energies, in HSE06's gap of 0.43 eV on r²SCAN's structure, has (0/−1) at 0.07 eV.", "At a charge of −1, it has 4 Se at 2.61 to 2.68 Å, where Hg had 4 Se at 2.62 to 2.69 Å. At a charge of 0, with one unpaired electron and 33% of the atoms' spin on three Se and one Ag, it has 4 Se at 2.60 to 2.66 Å, where Hg had 4 Se at 2.62 to 2.69 Å.", "The defect's own relaxation in HSE06 gained 0.02 eV at +1, 0.02 eV at 0 and 0.03 eV at −1. At a charge of 0 a carrier has a wide orbital, which in so small a cell gains up to 0.10 eV too much by exchange with itself, so it may be bound that much less."]}, "run_times": {"this_property": ["Our DFT code, r²SCAN single point, 2 runs (16 atoms): 23 s (24 k-points) and 72 s (200 k-points) on 4 vCPUs (Intel Xeon).", "Our DFT code, r²SCAN single point with band energies (16 atoms, 120 k-points, bands at 127 k-points): 4 s on one H100 GPU.", "Our DFT code, r²SCAN single point with band energies, 2 runs (16 atoms, 120 k-points): 14 s (bands at 20 k-points) and 31 s (bands at 18 k-points) on 16 vCPUs.", "Our DFT code, r²SCAN single point with band energies (16 atoms, 54 k-points, bands at 4 k-points): 40 s on 4 vCPUs (Intel Xeon).", "Our DFT code, HSE06 single point with band energies, 2 runs (16 atoms, 36 k-points): 3.4 min (bands at 4 k-points) and 12 min (bands at 3 k-points) on 16 vCPUs (AMD EPYC).", "Our DFT code, HSE06 single point (16 atoms, 36 k-points): 9.7 min on 16 vCPUs (Intel Xeon).", "Our DFT code, r²SCAN DFPT permittivity and Born charges with their ground state (16 atoms, 3×3×3 k-mesh): 6.3 min on 16 vCPUs (AMD EPYC).", "Our DFT code, r²SCAN DFPT Γ-point phonons with their ground state (16 atoms, 3×3×3 k-mesh): 76 min on 16 vCPUs (AMD EPYC).", "pydefect, finite-size charge corrections, 25 runs: 2 to 3 s each on 4 vCPUs, summing to 55 s.", "Our DFT code, HSE06 single point of the perfect supercell for the step to the valence-band top (48 atoms, 1 k-point): 58 s on 16 vCPUs (Intel Xeon).", "Our DFT code, HSE06 single point with band edges, on the relaxed atoms, for the step to the valence-band top (16 atoms, 48 k-points): 57 s on 16 vCPUs (Intel Xeon).", "Our DFT code, HSE06 single point with band edges for the step to the valence-band top (16 atoms, 48 k-points): 21 s on 16 vCPUs (Intel Xeon).", "Its runs, timed or not, include those on the perfect crystal, and the semilocal search for the defect's structures."]}}